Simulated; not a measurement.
{"formula": "La3B2N4", "space_group": "Immm", "property": "vacancy", "of": {"defect": "La vacancy", "site": ["La", "2a", 0, 0, 0], "charge": 0}, "method": {"name": "r²SCAN supercell, relaxed in a fixed cell", "program": "dft", "known_error": "In 25 pure metals the vacancy's energy was 0.3 eV from the measured one on average and up to 1.1 eV off; no alloy or metallic compound was checked, and of magnetic compounds only two oxides, whose O vacancies were 0.3 and 0.9 eV too high."}, "notes": ["It is in a supercell of 72 atoms that repeats every 9.7 Å.", "Its cell was run without spin, so no moment was looked for.", "In the compound the chemical potential of La is at most its element's, and wherever it is lower, the vacancy costs less by as much.", "An element's sites are numbered in the order in which the structure lists them."], "values": {"formation_energy_with_its_atom_put_in_its_element_eV": 4.17, "the_same_with_no_atom_moved_eV": 6.79, "element_as": "double hcp La (space group P6_3/mmc)", "change_of_net_moment_muB": null}, "structure": {"cell": {"a": 3.632, "b": 6.418, "c": 11.003}, "sites": [["La", "2a", 0, 0, 0], ["La", "4j", 0.5, 0, 0.2993], ["B", "4h", 0, 0.1417, 0.5], ["N", "8l", 0, 0.2542, 0.3829]], "relaxed_in": "r²SCAN", "starting_structure": "a calculated one from the Materials Project"}, "ground_state": {"method": "r²SCAN", "program": "dft", "energy_above_hull_meV_per_atom": 0, "magnetic_order": "none"}, "notes_on_the_results": {"notes": ["Of the sites that DFT relaxed, the cheapest is La1.", "Relaxing moves the nearest atoms: 8 N by 0.05 to 0.16 Å outwards; 4 B by between 0.55 Å inwards and 0.02 Å outwards. The distances that shorten by 0.4 Å or more, to under 3.6 Å, are 2 B–N from 4.09 to 3.60 Å.", "A learned potential (PET-OMat) gave DFT its first guesses. It also pushed the atoms around this vacancy to look for other minima, and the lowest that it reached in that way led DFT to the form that counts. Such a search can miss a still lower one. Also relaxed: La1 from its first guess, 0.68 eV higher (its largest move is La's 0.20 Å); La2, 1.60 eV higher (its largest move is N's 0.21 Å). That comparison is only on the relaxation's coarser k-points."]}, "run_times": {"this_property": ["The learned potential PET-OMat, relaxations of a supercell with a vacancy (71 atoms, 2 defect positions): 2.6 min on 16 vCPUs (AMD EPYC).", "r²SCAN relaxation in a fixed cell, 4 runs (16 k-points): from 31 s (71 atoms, 6 steps) to 50 s (72 atoms, 7 steps) on 16 vCPUs (AMD EPYC), summing to 2.6 min.", "r²SCAN single point, 4 runs: from 7 s (9 atoms, 1,152 k-points) to 2.8 min (71 atoms, 144 k-points) on 16 vCPUs (AMD EPYC), summing to 3.7 min.", "r²SCAN single point (9 atoms, 128 k-points): 5 s on 4 vCPUs (AMD EPYC).", "Together these used 2.4 vCPU-hours.", "Its runs, timed or not, include those on the perfect crystal, but not any shared ones behind its element's energy."]}}